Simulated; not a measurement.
{"material": "amorphous Hf₀.₅Sc₀.₅O₁.₅N₀.₁₇ on 4H-SiC", "family": "amorphous insulators on GaN and silicon carbide", "design": {"channel": "4H-SiC", "host": "Sc", "guest": "Hf", "share": 0.5, "nitrogen": 0.1}, "what": "one periodic stack of partly crystallised Hf₀.₅Sc₀.₅O₁.₅N₀.₁₇ and 4H-SiC(0001), with two interfaces", "formula": "Hf18Sc18C120H24N8O63Si120", "method": "Quenched from the melt with the learned potential PET-MAD, and partly relaxed in r²SCAN with the channel's inner planes held. The barriers use this stack's line-up, HSE06 edges for the channel, and dielectric-dependent PBE0 edges for the vibrating glass. The channel is two mirrored halves, whose backs are capped with hydrogen and face each other across a gap.", "check_against_measurements": {"summary": "Barriers for holes were compared with 18 photoemission values from three groups, mostly of simple oxides on GaN. A change of insulator within one group's values was 0.63 eV off, against 1.03 eV for predicting no change, but among the metal oxides alone it was hardly better than predicting no change. Barriers for electrons failed the same check (1.6 eV off, no better than no change), and oxynitrides, the interface's own dipole and the other properties are unchecked.", "properties": {"barrier for holes": {"bar": "missed, with an error in a change of 0.63 eV, where 0.5 was allowed and predicting no change gives 1.03", "least_change_taken_as_resolved": "0.65 eV"}}, "failed": {"barrier for electrons": "an error in a change of 1.63 eV, against a bar of 0.50 and 1.60 for predicting no change"}}, "known_limit": "Against 12 measured cases on GaN and SiC, ten of this method's conduction edges were within about 0.8 eV, as often high as low. MgO's was about 3 eV too low, and that of an oxide of Al and Ti 1.5 eV too high. So a change in the barrier for electrons between insulators was no better than predicting none.", "caveats": ["By our own rule, a cell is partly crystallised if its cations' strongest Bragg peak is over half a perfect crystal's. Glassy ones have 0.15 to 0.4 of it, and some lie between.", "The hybrid's gaps of these glasses can miss those of real films by about 2 eV either way. Silica's is 9.9 eV against a measured 8.9 (Afanas'ev and Stesmans, 2000), and MgO's barriers on GaN are 2.3 eV for holes and 0.1 for electrons, against a measured 1.2 and 2.8 (Supardan and colleagues, 2019)."], "against_photoemission": "This very pair wasn't compared. In the check's Al₂Hf₂O₇ on 4H-SiC, the insulator's conduction edge over the channel's valence edge is 0.24 eV below one group's measured value, and the barrier for holes is 1.01 eV above one group's measured value. In the check's HfO₂ on 4H-SiC, the insulator's conduction edge over the channel's valence edge is 0.23 eV above one group's measured value, and the barrier for holes is 0.57 eV above one group's measured value. Nitrogen moves the valence edge, and this design may miss by another amount.", "quench_ps": 13.8, "partly_crystallised": true, "strongest_bragg_peak_of_the_cations": 0.666, "barriers_ev": {"electrons": 0.335, "holes": 1.585}, "r2scan_gap_at_one_k_point_ev": 2.751, "largest_force_left_ev_angstrom": 0.11, "structure_from_learned_potential": {"lattice_angstrom": [[9.228, 5.328, 0.0], [-9.228, 5.328, 0.0], [0.0, 0.0, 43.5]], "sites_fractional": [["Si", 0.9961, 0.498, 0.6307], ["Si", 0.1622, 0.8311, 0.6297], ["Si", 0.9952, 0.9975, 0.6307], ["Si", 0.1654, 0.3333, 0.6306], ["Si", 0.3299, 0.6652, 0.6312], ["Si", 0.3286, 0.1626, 0.6285], ["Si", 0.4961, 0.5022, 0.6292], ["Si", 0.6634, 0.8343, 0.6301], ["Si", 0.4942, 0.9977, 0.6298], ["Si", 0.6685, 0.334, 0.6297], ["Si", 0.8316, 0.6652, 0.6304], ["Si", 0.8306, 0.1631, 0.6296], ["C", 0.1632, 0.6642, 0.6163], ["C", 0.3298, 0.9982, 0.615], ["C", 0.1643, 0.1666, 0.6159], ["C", 0.3296, 0.4992, 0.6155], ["C", 0.4954, 0.8321, 0.616], ["C", 0.4977, 0.3329, 0.6163], ["C", 0.6643, 0.6665, 0.6161], ["C", 0.8304, 0.9988, 0.6149], ["C", 0.6638, 0.1642, 0.6158], ["C", 0.8325, 0.4993, 0.615], ["C", 0.9972, 0.8322, 0.6156], ["C", 0.9983, 0.3317, 0.6164], ["Si", 0.1658, 0.666, 0.5725], ["Si", 0.3326, 0.9996, 0.5718], ["Si", 0.1661, 0.1668, 0.5722], ["Si", 0.3325, 0.4998, 0.5721], ["Si", 0.4991, 0.8331, 0.5724], ["Si", 0.4997, 0.3335, 0.5722], ["Si", 0.6665, 0.6668, 0.5724], ["Si", 0.8328, 0.9998, 0.5721], ["Si", 0.6662, 0.1659, 0.5722], ["Si", 0.8336, 0.5001, 0.572], ["Si", 0.9993, 0.833, 0.5724], ["Si", 0.9998, 0.3331, 0.5724], ["C", 0.1667, 0.5, 0.5577], ["C", 0.3333, 0.8333, 0.5577], ["C", 0.1667, 1.0, 0.5577], ["C", 0.3333, 0.3333, 0.5577], ["C", 0.5, 0.6667, 0.5577], ["C", 0.5, 0.1667, 0.5577], ["C", 0.6667, 0.5, 0.5577], ["C", 0.8333, 0.8333, 0.5577], ["C", 0.6667, 1.0, 0.5577], ["C", 0.8333, 0.3333, 0.5577], ["C", 0.0, 0.6667, 0.5577], ["C", 0.0, 0.1667, 0.5577], ["Si", 0.1667, 0.5, 0.5142], ["Si", 0.3333, 0.8333, 0.5142], ["Si", 0.1667, 1.0, 0.5142], ["Si", 0.3333, 0.3333, 0.5142], ["Si", 0.5, 0.6667, 0.5142], ["Si", 0.5, 0.1667, 0.5142], ["Si", 0.6667, 0.5, 0.5142], ["Si", 0.8333, 0.8333, 0.5142], ["Si", 0.6667, 1.0, 0.5142], ["Si", 0.8333, 0.3333, 0.5142], ["Si", 0.0, 0.6667, 0.5142], ["Si", 0.0, 0.1667, 0.5142], ["C", 0.1667, 0.6667, 0.4997], ["C", 0.3333, 0.0, 0.4997], ["C", 0.1667, 0.1667, 0.4997], ["C", 0.3333, 0.5, 0.4997], ["C", 0.5, 0.8333, 0.4997], ["C", 0.5, 0.3333, 0.4997], ["C", 0.6667, 0.6667, 0.4997], ["C", 0.8333, 0.0, 0.4997], ["C", 0.6667, 0.1667, 0.4997], ["C", 0.8333, 0.5, 0.4997], ["C", 0.0, 0.8333, 0.4997], ["C", 0.0, 0.3333, 0.4997], ["Si", 0.1667, 0.6667, 0.4563], ["Si", 0.3333, 0.0, 0.4563], ["Si", 0.1667, 0.1667, 0.4563], ["Si", 0.3333, 0.5, 0.4563], ["Si", 0.5, 0.8333, 0.4563], ["Si", 0.5, 0.3333, 0.4563], ["Si", 0.6667, 0.6667, 0.4563], ["Si", 0.8333, 0.0, 0.4563], ["Si", 0.6667, 0.1667, 0.4563], ["Si", 0.8333, 0.5, 0.4563], ["Si", 0.0, 0.8333, 0.4563], ["Si", 0.0, 0.3333, 0.4563], ["C", 1.0, 0.5, 0.442], ["C", 0.1667, 0.8333, 0.442], ["C", 0.0, 0.0, 0.442], ["C", 0.1667, 0.3333, 0.442], ["C", 0.3333, 0.6667, 0.442], ["C", 0.3333, 0.1667, 0.442], ["C", 0.5, 0.5, 0.442], ["C", 0.6667, 0.8333, 0.442], ["C", 0.5, 1.0, 0.442], ["C", 0.6667, 0.3333, 0.442], ["C", 0.8333, 0.6667, 0.442], ["C", 0.8333, 0.1667, 0.442], ["Si", 1.0, 0.5, 0.3985], ["Si", 0.1667, 0.8333, 0.3985], ["Si", 0.0, 0.0, 0.3985], ["Si", 0.1667, 0.3333, 0.3985], ["Si", 0.3333, 0.6667, 0.3985], ["Si", 0.3333, 0.1667, 0.3985], ["Si", 0.5, 0.5, 0.3985], ["Si", 0.6667, 0.8333, 0.3985], ["Si", 0.5, 1.0, 0.3985], ["Si", 0.6667, 0.3333, 0.3985], ["Si", 0.8333, 0.6667, 0.3985], ["Si", 0.8333, 0.1667, 0.3985], ["C", 0.1667, 0.6667, 0.384], ["C", 0.3333, 0.0, 0.384], ["C", 0.1667, 0.1667, 0.384], ["C", 0.3333, 0.5, 0.384], ["C", 0.5, 0.8333, 0.384], ["C", 0.5, 0.3333, 0.384], ["C", 0.6667, 0.6667, 0.384], ["C", 0.8333, 0.0, 0.384], ["C", 0.6667, 0.1667, 0.384], ["C", 0.8333, 0.5, 0.384], ["C", 0.0, 0.8333, 0.384], ["C", 0.0, 0.3333, 0.384], ["H", 0.1667, 0.6667, 0.3594], ["H", 0.3333, 0.0, 0.3594], ["H", 0.1667, 0.1667, 0.3594], ["H", 0.3333, 0.5, 0.3594], ["H", 0.5, 0.8333, 0.3594], ["H", 0.5, 0.3333, 0.3594], ["H", 0.6667, 0.6667, 0.3594], ["H", 0.8333, 0.0, 0.3594], ["H", 0.6667, 0.1667, 0.3594], ["H", 0.8333, 0.5, 0.3594], ["H", 0.0, 0.8333, 0.3594], ["H", 0.0, 0.3333, 0.3594], ["Si", 0.9998, 0.5049, 0.0002], ["Si", 0.167, 0.8355, 0.9988], ["Si", 0.0039, 0.0031, 0.9983], ["Si", 0.1583, 0.3312, 0.0007], ["Si", 0.3329, 0.6663, 0.9991], ["Si", 0.3372, 0.1721, 0.9999], ["Si", 0.5022, 0.5034, 0.0], ["Si", 0.6682, 0.8362, 0.9986], ["Si", 0.5044, 0.0057, 0.0002], ["Si", 0.6698, 0.3383, 0.0005], ["Si", 0.8335, 0.6697, 0.9983], ["Si", 0.8322, 0.1676, 0.001], ["C", 0.1684, 0.6697, 0.0138], ["C", 0.3342, 0.002, 0.0136], ["C", 0.168, 0.169, 0.0143], ["C", 0.3318, 0.4995, 0.0137], ["C", 0.5008, 0.8349, 0.0133], ["C", 0.502, 0.3376, 0.0146], ["C", 0.6682, 0.6704, 0.0136], ["C", 0.8348, 0.0008, 0.0136], ["C", 0.6675, 0.1696, 0.0152], ["C", 0.8349, 0.5058, 0.0144], ["C", 0.0006, 0.8347, 0.0133], ["C", 0.9963, 0.3362, 0.0151], ["Si", 0.167, 0.6674, 0.0576], ["Si", 0.3332, 0.0001, 0.0575], ["Si", 0.1668, 0.1668, 0.0577], ["Si", 0.3331, 0.4999, 0.0576], ["Si", 0.5002, 0.8335, 0.0574], ["Si", 0.5001, 0.3341, 0.0579], ["Si", 0.6674, 0.6676, 0.0575], ["Si", 0.8336, 0.9997, 0.0574], ["Si", 0.6667, 0.1671, 0.0582], ["Si", 0.8337, 0.5014, 0.0578], ["Si", 0.0, 0.8334, 0.0572], ["Si", 0.9992, 0.334, 0.0582], ["C", 0.1667, 0.5, 0.0722], ["C", 0.3333, 0.8333, 0.0722], ["C", 0.1667, 1.0, 0.0722], ["C", 0.3333, 0.3333, 0.0722], ["C", 0.5, 0.6667, 0.0722], ["C", 0.5, 0.1667, 0.0722], ["C", 0.6667, 0.5, 0.0722], ["C", 0.8333, 0.8333, 0.0722], ["C", 0.6667, 1.0, 0.0722], ["C", 0.8333, 0.3333, 0.0722], ["C", 0.0, 0.6667, 0.0722], ["C", 0.0, 0.1667, 0.0722], ["Si", 0.1667, 0.5, 0.1158], ["Si", 0.3333, 0.8333, 0.1158], ["Si", 0.1667, 1.0, 0.1158], ["Si", 0.3333, 0.3333, 0.1158], ["Si", 0.5, 0.6667, 0.1158], ["Si", 0.5, 0.1667, 0.1158], ["Si", 0.6667, 0.5, 0.1158], ["Si", 0.8333, 0.8333, 0.1158], ["Si", 0.6667, 1.0, 0.1158], ["Si", 0.8333, 0.3333, 0.1158], ["Si", 0.0, 0.6667, 0.1158], ["Si", 0.0, 0.1667, 0.1158], ["C", 0.1667, 0.6667, 0.1303], ["C", 0.3333, 0.0, 0.1303], ["C", 0.1667, 0.1667, 0.1303], ["C", 0.3333, 0.5, 0.1303], ["C", 0.5, 0.8333, 0.1303], ["C", 0.5, 0.3333, 0.1303], ["C", 0.6667, 0.6667, 0.1303], ["C", 0.8333, 0.0, 0.1303], ["C", 0.6667, 0.1667, 0.1303], ["C", 0.8333, 0.5, 0.1303], ["C", 0.0, 0.8333, 0.1303], ["C", 0.0, 0.3333, 0.1303], ["Si", 0.1667, 0.6667, 0.1737], ["Si", 0.3333, 0.0, 0.1737], ["Si", 0.1667, 0.1667, 0.1737], ["Si", 0.3333, 0.5, 0.1737], ["Si", 0.5, 0.8333, 0.1737], ["Si", 0.5, 0.3333, 0.1737], ["Si", 0.6667, 0.6667, 0.1737], ["Si", 0.8333, 0.0, 0.1737], ["Si", 0.6667, 0.1667, 0.1737], ["Si", 0.8333, 0.5, 0.1737], ["Si", 0.0, 0.8333, 0.1737], ["Si", 0.0, 0.3333, 0.1737], ["C", 1.0, 0.5, 0.188], ["C", 0.1667, 0.8333, 0.188], ["C", 0.0, 0.0, 0.188], ["C", 0.1667, 0.3333, 0.188], ["C", 0.3333, 0.6667, 0.188], ["C", 0.3333, 0.1667, 0.188], ["C", 0.5, 0.5, 0.188], ["C", 0.6667, 0.8333, 0.188], ["C", 0.5, 1.0, 0.188], ["C", 0.6667, 0.3333, 0.188], ["C", 0.8333, 0.6667, 0.188], ["C", 0.8333, 0.1667, 0.188], ["Si", 1.0, 0.5, 0.2315], ["Si", 0.1667, 0.8333, 0.2315], ["Si", 0.0, 0.0, 0.2315], ["Si", 0.1667, 0.3333, 0.2315], ["Si", 0.3333, 0.6667, 0.2315], ["Si", 0.3333, 0.1667, 0.2315], ["Si", 0.5, 0.5, 0.2315], ["Si", 0.6667, 0.8333, 0.2315], ["Si", 0.5, 1.0, 0.2315], ["Si", 0.6667, 0.3333, 0.2315], ["Si", 0.8333, 0.6667, 0.2315], ["Si", 0.8333, 0.1667, 0.2315], ["C", 0.1667, 0.6667, 0.246], ["C", 0.3333, 0.0, 0.246], ["C", 0.1667, 0.1667, 0.246], ["C", 0.3333, 0.5, 0.246], ["C", 0.5, 0.8333, 0.246], ["C", 0.5, 0.3333, 0.246], ["C", 0.6667, 0.6667, 0.246], ["C", 0.8333, 0.0, 0.246], ["C", 0.6667, 0.1667, 0.246], ["C", 0.8333, 0.5, 0.246], ["C", 0.0, 0.8333, 0.246], ["C", 0.0, 0.3333, 0.246], ["H", 0.1667, 0.6667, 0.2706], ["H", 0.3333, 0.0, 0.2706], ["H", 0.1667, 0.1667, 0.2706], ["H", 0.3333, 0.5, 0.2706], ["H", 0.5, 0.8333, 0.2706], ["H", 0.5, 0.3333, 0.2706], ["H", 0.6667, 0.6667, 0.2706], ["H", 0.8333, 0.0, 0.2706], ["H", 0.6667, 0.1667, 0.2706], ["H", 0.8333, 0.5, 0.2706], ["H", 0.0, 0.8333, 0.2706], ["H", 0.0, 0.3333, 0.2706], ["Hf", 0.0585, 0.6843, 0.8213], ["O", 0.8329, 0.6537, 0.6673], ["O", 0.7866, 0.7061, 0.782], ["O", 0.1745, 0.8384, 0.667], ["O", 0.3443, 0.7199, 0.7811], ["Hf", 0.4635, 0.2829, 0.7586], ["O", 0.9219, 0.161, 0.9076], ["O", 0.1669, 0.8313, 0.9602], ["O", 0.6296, 0.9512, 0.7882], ["Sc", 0.1501, 0.1465, 0.6963], ["O", 0.6731, 0.341, 0.9638], ["O", 0.5773, 0.4323, 0.8427], ["O", 0.2193, 0.308, 0.7975], ["O", 0.2161, 0.7393, 0.9012], ["Sc", 0.0686, 0.2325, 0.7635], ["O", 0.7147, 0.2013, 0.9149], ["O", 0.3362, 0.1767, 0.8514], ["O", 0.5198, 0.8818, 0.9075], ["O", 0.1676, 0.9924, 0.724], ["O", 0.5299, 0.4764, 0.779], ["O", 0.2424, 0.7217, 0.8434], ["O", 0.3489, 0.3232, 0.723], ["N", 0.6707, 0.336, 0.669], ["Hf", 0.8227, 0.9634, 0.6974], ["O", 0.4427, 0.9987, 0.8415], ["O", 0.8298, 0.1644, 0.9634], ["O", 0.3549, 0.0306, 0.9113], ["O", 0.9865, 0.4857, 0.6689], ["Sc", 0.7354, 0.1731, 0.762], ["Hf", 0.7508, 0.4409, 0.8757], ["Sc", 0.8451, 0.0035, 0.8088], ["Sc", 0.5415, 0.2029, 0.9333], ["O", 0.5156, 0.0137, 0.9621], ["Hf", 0.5218, 0.2054, 0.8273], ["O", 0.9153, 0.4865, 0.9046], ["Sc", 0.658, 0.1594, 0.6932], ["O", 0.5061, 0.5174, 0.9619], ["O", 0.872, 0.623, 0.8451], ["Hf", 0.1512, 0.6413, 0.7539], ["N", 0.824, 0.8125, 0.725], ["Hf", 0.6522, 0.6714, 0.9283], ["O", 0.4836, 0.0034, 0.6682], ["Hf", 0.0021, 0.3381, 0.7006], ["O", 0.1434, 0.444, 0.9088], ["O", 0.8267, 0.1628, 0.6682], ["Hf", 0.6347, 0.6146, 0.8181], ["O", 0.3293, 0.6545, 0.6684], ["Hf", 0.9383, 0.3389, 0.9313], ["N", 0.1567, 0.4744, 0.7304], ["Hf", 0.1723, 0.1094, 0.8176], ["Sc", 0.3045, 0.6113, 0.8806], ["O", 0.006, 0.0907, 0.8462], ["N", 0.9907, 0.0033, 0.6691], ["O", 0.0699, 0.8844, 0.9011], ["O", 0.1065, 0.8919, 0.8414], ["Hf", 0.6616, 0.6353, 0.7442], ["Sc", 0.8523, 0.5328, 0.6976], ["Sc", 0.0883, 0.2518, 0.8806], ["Sc", 0.4177, 0.3799, 0.878], ["O", 0.332, 0.6608, 0.9609], ["O", 0.6165, 0.2501, 0.782], ["Hf", 0.7155, 0.0096, 0.9255], ["Sc", 0.3594, 0.8434, 0.9361], ["O", 0.6616, 0.0169, 0.7258], ["O", 0.1677, 0.3384, 0.6698], ["O", 0.4831, 0.1625, 0.7192], ["O", 0.7919, 0.6442, 0.8992], ["O", 0.349, 0.1758, 0.9622], ["N", 0.9894, 0.1575, 0.7203], ["Sc", 0.2637, 0.5074, 0.8112], ["O", 0.6652, 0.8442, 0.6671], ["N", 0.0161, 0.0209, 0.783], ["O", 0.9966, 0.5124, 0.9621], ["N", 0.4592, 0.5701, 0.9029], ["O", 0.1058, 0.7888, 0.7823], ["O", 0.0765, 0.5313, 0.7962], ["Sc", 0.9915, 0.6756, 0.9305], ["O", 0.4994, 0.6674, 0.7309], ["Sc", 0.5028, 0.8402, 0.7488], ["O", 0.4805, 0.4951, 0.6679], ["Hf", 0.5027, 0.339, 0.6889], ["O", 0.9929, 0.6599, 0.7314], ["O", 0.3273, 0.1583, 0.6679], ["Sc", 0.1824, 0.0593, 0.9326], ["O", 0.8292, 0.6708, 0.9597], ["O", 0.6489, 0.4615, 0.7235], ["O", 0.8957, 0.1973, 0.787], ["O", 0.134, 0.3287, 0.9636], ["Hf", 0.9962, 0.8578, 0.7531], ["Hf", 0.8962, 0.8269, 0.8722], ["O", 0.8207, 0.3155, 0.7224], ["Sc", 0.4578, 0.8306, 0.8187], ["O", 0.6701, 0.8369, 0.9598], ["Hf", 0.3078, 0.9552, 0.6993], ["O", 0.5673, 0.3555, 0.9009], ["O", 0.712, 0.282, 0.8473], ["O", 0.3198, 0.8198, 0.7285], ["O", 0.3482, 0.1429, 0.7908], ["N", 0.4706, 0.6503, 0.8282], ["O", 0.2426, 0.2487, 0.9067], ["Hf", 0.2661, 0.9149, 0.8732], ["O", 0.7728, 0.8201, 0.8361], ["Sc", 0.3084, 0.4604, 0.9388], ["Sc", 0.3397, 0.5333, 0.7004], ["O", 0.7745, 0.8688, 0.9032], ["O", 0.2304, 0.4251, 0.8543], ["O", 0.0206, 0.008, 0.9613]]}, "structure_after_r2scan": {"lattice_angstrom": [[9.228, 5.328, 0.0], [-9.228, 5.328, 0.0], [0.0, 0.0, 43.5]], "sites_fractional": [["Si", 0.9974, 0.4962, 0.6308], ["Si", 0.163, 0.8295, 0.6294], ["Si", 0.996, 0.9954, 0.6307], ["Si", 0.1664, 0.3318, 0.6305], ["Si", 0.3312, 0.6644, 0.6309], ["Si", 0.33, 0.1612, 0.6285], ["Si", 0.4971, 0.5002, 0.6293], ["Si", 0.6645, 0.8324, 0.6302], ["Si", 0.496, 0.9961, 0.6293], ["Si", 0.6694, 0.3326, 0.6299], ["Si", 0.8324, 0.6636, 0.6304], ["Si", 0.832, 0.1616, 0.6296], ["C", 0.1641, 0.6628, 0.6162], ["C", 0.3309, 0.9968, 0.6149], ["C", 0.1654, 0.1651, 0.616], ["C", 0.3308, 0.4981, 0.6156], ["C", 0.497, 0.8308, 0.6159], ["C", 0.4988, 0.3316, 0.6162], ["C", 0.665, 0.665, 0.6162], ["C", 0.8313, 0.9972, 0.615], ["C", 0.6651, 0.1632, 0.6158], ["C", 0.8336, 0.498, 0.6152], ["C", 0.9979, 0.8306, 0.6155], ["C", 0.9993, 0.3304, 0.6164], ["Si", 0.1658, 0.6657, 0.5725], ["Si", 0.3327, 0.9993, 0.5717], ["Si", 0.1662, 0.1665, 0.5723], ["Si", 0.3327, 0.4996, 0.5722], ["Si", 0.4994, 0.8328, 0.5723], ["Si", 0.4999, 0.3332, 0.5722], ["Si", 0.6665, 0.6665, 0.5724], ["Si", 0.8329, 0.9994, 0.5721], ["Si", 0.6665, 0.1659, 0.5722], ["Si", 0.8338, 0.4998, 0.5722], ["Si", 0.9994, 0.8327, 0.5723], ["Si", 0.0, 0.3328, 0.5724], ["C", 0.1667, 0.5, 0.5577], ["C", 0.3333, 0.8333, 0.5577], ["C", 0.1667, 1.0, 0.5577], ["C", 0.3333, 0.3333, 0.5577], ["C", 0.5, 0.6667, 0.5577], ["C", 0.5, 0.1667, 0.5577], ["C", 0.6667, 0.5, 0.5577], ["C", 0.8333, 0.8333, 0.5577], ["C", 0.6667, 1.0, 0.5577], ["C", 0.8333, 0.3333, 0.5577], ["C", 0.0, 0.6667, 0.5577], ["C", 0.0, 0.1667, 0.5577], ["Si", 0.1667, 0.5, 0.5142], ["Si", 0.3333, 0.8333, 0.5142], ["Si", 0.1667, 1.0, 0.5142], ["Si", 0.3333, 0.3333, 0.5142], ["Si", 0.5, 0.6667, 0.5142], ["Si", 0.5, 0.1667, 0.5142], ["Si", 0.6667, 0.5, 0.5142], ["Si", 0.8333, 0.8333, 0.5142], ["Si", 0.6667, 1.0, 0.5142], ["Si", 0.8333, 0.3333, 0.5142], ["Si", 0.0, 0.6667, 0.5142], ["Si", 0.0, 0.1667, 0.5142], ["C", 0.1667, 0.6667, 0.4997], ["C", 0.3333, 0.0, 0.4997], ["C", 0.1667, 0.1667, 0.4997], ["C", 0.3333, 0.5, 0.4997], ["C", 0.5, 0.8333, 0.4997], ["C", 0.5, 0.3333, 0.4997], ["C", 0.6667, 0.6667, 0.4997], ["C", 0.8333, 0.0, 0.4997], ["C", 0.6667, 0.1667, 0.4997], ["C", 0.8333, 0.5, 0.4997], ["C", 0.0, 0.8333, 0.4997], ["C", 0.0, 0.3333, 0.4997], ["Si", 0.1667, 0.6667, 0.4563], ["Si", 0.3333, 0.0, 0.4563], ["Si", 0.1667, 0.1667, 0.4563], ["Si", 0.3333, 0.5, 0.4563], ["Si", 0.5, 0.8333, 0.4563], ["Si", 0.5, 0.3333, 0.4563], ["Si", 0.6667, 0.6667, 0.4563], ["Si", 0.8333, 0.0, 0.4563], ["Si", 0.6667, 0.1667, 0.4563], ["Si", 0.8333, 0.5, 0.4563], ["Si", 0.0, 0.8333, 0.4563], ["Si", 0.0, 0.3333, 0.4563], ["C", 1.0, 0.5, 0.442], ["C", 0.1667, 0.8333, 0.442], ["C", 0.0, 0.0, 0.442], ["C", 0.1667, 0.3333, 0.442], ["C", 0.3333, 0.6667, 0.442], ["C", 0.3333, 0.1667, 0.442], ["C", 0.5, 0.5, 0.442], ["C", 0.6667, 0.8333, 0.442], ["C", 0.5, 1.0, 0.442], ["C", 0.6667, 0.3333, 0.442], ["C", 0.8333, 0.6667, 0.442], ["C", 0.8333, 0.1667, 0.442], ["Si", 1.0, 0.5, 0.3985], ["Si", 0.1667, 0.8333, 0.3985], ["Si", 0.0, 0.0, 0.3985], ["Si", 0.1667, 0.3333, 0.3985], ["Si", 0.3333, 0.6667, 0.3985], ["Si", 0.3333, 0.1667, 0.3985], ["Si", 0.5, 0.5, 0.3985], ["Si", 0.6667, 0.8333, 0.3985], ["Si", 0.5, 1.0, 0.3985], ["Si", 0.6667, 0.3333, 0.3985], ["Si", 0.8333, 0.6667, 0.3985], ["Si", 0.8333, 0.1667, 0.3985], ["C", 0.1667, 0.6667, 0.384], ["C", 0.3333, 0.0, 0.384], ["C", 0.1667, 0.1667, 0.384], ["C", 0.3333, 0.5, 0.384], ["C", 0.5, 0.8333, 0.384], ["C", 0.5, 0.3333, 0.384], ["C", 0.6667, 0.6667, 0.384], ["C", 0.8333, 0.0, 0.384], ["C", 0.6667, 0.1667, 0.384], ["C", 0.8333, 0.5, 0.384], ["C", 0.0, 0.8333, 0.384], ["C", 0.0, 0.3333, 0.384], ["H", 0.1667, 0.6667, 0.3594], ["H", 0.3333, 0.0, 0.3594], ["H", 0.1667, 0.1667, 0.3594], ["H", 0.3333, 0.5, 0.3594], ["H", 0.5, 0.8333, 0.3594], ["H", 0.5, 0.3333, 0.3594], ["H", 0.6667, 0.6667, 0.3594], ["H", 0.8333, 0.0, 0.3594], ["H", 0.6667, 0.1667, 0.3594], ["H", 0.8333, 0.5, 0.3594], ["H", 0.0, 0.8333, 0.3594], ["H", 0.0, 0.3333, 0.3594], ["Si", 0.0005, 0.5048, 0.0004], ["Si", 0.1675, 0.8353, 0.9991], ["Si", 0.0045, 0.0028, 0.9987], ["Si", 0.1591, 0.3309, 0.001], ["Si", 0.3337, 0.6663, 0.9993], ["Si", 0.3386, 0.1722, 0.0007], ["Si", 0.5038, 0.5031, 0.0003], ["Si", 0.6686, 0.8354, 0.9989], ["Si", 0.5056, 0.0054, 0.0005], ["Si", 0.671, 0.338, 0.0012], ["Si", 0.8343, 0.6688, 0.9983], ["Si", 0.8331, 0.1677, 0.0015], ["C", 0.1692, 0.6697, 0.0139], ["C", 0.3352, 0.0017, 0.0138], ["C", 0.1687, 0.1688, 0.0145], ["C", 0.333, 0.4994, 0.0136], ["C", 0.5014, 0.8346, 0.0135], ["C", 0.5032, 0.3376, 0.015], ["C", 0.6693, 0.6701, 0.0137], ["C", 0.8355, 0.0006, 0.0137], ["C", 0.6683, 0.1692, 0.0156], ["C", 0.8359, 0.5056, 0.0147], ["C", 0.001, 0.8342, 0.0134], ["C", 0.9975, 0.3364, 0.0153], ["Si", 0.1671, 0.6673, 0.0576], ["Si", 0.3333, 0.9998, 0.0576], ["Si", 0.1669, 0.1668, 0.0577], ["Si", 0.3332, 0.4996, 0.0576], ["Si", 0.5002, 0.8334, 0.0574], ["Si", 0.5003, 0.3342, 0.058], ["Si", 0.6676, 0.6674, 0.0575], ["Si", 0.8336, 0.9995, 0.0575], ["Si", 0.6667, 0.1669, 0.0583], ["Si", 0.8339, 0.5014, 0.0578], ["Si", 0.9999, 0.833, 0.0572], ["Si", 0.9992, 0.3339, 0.0582], ["C", 0.1667, 0.5, 0.0722], ["C", 0.3333, 0.8333, 0.0722], ["C", 0.1667, 1.0, 0.0722], ["C", 0.3333, 0.3333, 0.0722], ["C", 0.5, 0.6667, 0.0722], ["C", 0.5, 0.1667, 0.0722], ["C", 0.6667, 0.5, 0.0722], ["C", 0.8333, 0.8333, 0.0722], ["C", 0.6667, 1.0, 0.0722], ["C", 0.8333, 0.3333, 0.0722], ["C", 0.0, 0.6667, 0.0722], ["C", 0.0, 0.1667, 0.0722], ["Si", 0.1667, 0.5, 0.1158], ["Si", 0.3333, 0.8333, 0.1158], ["Si", 0.1667, 1.0, 0.1158], ["Si", 0.3333, 0.3333, 0.1158], ["Si", 0.5, 0.6667, 0.1158], ["Si", 0.5, 0.1667, 0.1158], ["Si", 0.6667, 0.5, 0.1158], ["Si", 0.8333, 0.8333, 0.1158], ["Si", 0.6667, 1.0, 0.1158], ["Si", 0.8333, 0.3333, 0.1158], ["Si", 0.0, 0.6667, 0.1158], ["Si", 0.0, 0.1667, 0.1158], ["C", 0.1667, 0.6667, 0.1303], ["C", 0.3333, 0.0, 0.1303], ["C", 0.1667, 0.1667, 0.1303], ["C", 0.3333, 0.5, 0.1303], ["C", 0.5, 0.8333, 0.1303], ["C", 0.5, 0.3333, 0.1303], ["C", 0.6667, 0.6667, 0.1303], ["C", 0.8333, 0.0, 0.1303], ["C", 0.6667, 0.1667, 0.1303], ["C", 0.8333, 0.5, 0.1303], ["C", 0.0, 0.8333, 0.1303], ["C", 0.0, 0.3333, 0.1303], ["Si", 0.1667, 0.6667, 0.1737], ["Si", 0.3333, 0.0, 0.1737], ["Si", 0.1667, 0.1667, 0.1737], ["Si", 0.3333, 0.5, 0.1737], ["Si", 0.5, 0.8333, 0.1737], ["Si", 0.5, 0.3333, 0.1737], ["Si", 0.6667, 0.6667, 0.1737], ["Si", 0.8333, 0.0, 0.1737], ["Si", 0.6667, 0.1667, 0.1737], ["Si", 0.8333, 0.5, 0.1737], ["Si", 0.0, 0.8333, 0.1737], ["Si", 0.0, 0.3333, 0.1737], ["C", 1.0, 0.5, 0.188], ["C", 0.1667, 0.8333, 0.188], ["C", 0.0, 0.0, 0.188], ["C", 0.1667, 0.3333, 0.188], ["C", 0.3333, 0.6667, 0.188], ["C", 0.3333, 0.1667, 0.188], ["C", 0.5, 0.5, 0.188], ["C", 0.6667, 0.8333, 0.188], ["C", 0.5, 1.0, 0.188], ["C", 0.6667, 0.3333, 0.188], ["C", 0.8333, 0.6667, 0.188], ["C", 0.8333, 0.1667, 0.188], ["Si", 1.0, 0.5, 0.2315], ["Si", 0.1667, 0.8333, 0.2315], ["Si", 0.0, 0.0, 0.2315], ["Si", 0.1667, 0.3333, 0.2315], ["Si", 0.3333, 0.6667, 0.2315], ["Si", 0.3333, 0.1667, 0.2315], ["Si", 0.5, 0.5, 0.2315], ["Si", 0.6667, 0.8333, 0.2315], ["Si", 0.5, 1.0, 0.2315], ["Si", 0.6667, 0.3333, 0.2315], ["Si", 0.8333, 0.6667, 0.2315], ["Si", 0.8333, 0.1667, 0.2315], ["C", 0.1667, 0.6667, 0.246], ["C", 0.3333, 0.0, 0.246], ["C", 0.1667, 0.1667, 0.246], ["C", 0.3333, 0.5, 0.246], ["C", 0.5, 0.8333, 0.246], ["C", 0.5, 0.3333, 0.246], ["C", 0.6667, 0.6667, 0.246], ["C", 0.8333, 0.0, 0.246], ["C", 0.6667, 0.1667, 0.246], ["C", 0.8333, 0.5, 0.246], ["C", 0.0, 0.8333, 0.246], ["C", 0.0, 0.3333, 0.246], ["H", 0.1667, 0.6667, 0.2706], ["H", 0.3333, 0.0, 0.2706], ["H", 0.1667, 0.1667, 0.2706], ["H", 0.3333, 0.5, 0.2706], ["H", 0.5, 0.8333, 0.2706], ["H", 0.5, 0.3333, 0.2706], ["H", 0.6667, 0.6667, 0.2706], ["H", 0.8333, 0.0, 0.2706], ["H", 0.6667, 0.1667, 0.2706], ["H", 0.8333, 0.5, 0.2706], ["H", 0.0, 0.8333, 0.2706], ["H", 0.0, 0.3333, 0.2706], ["Hf", 0.0605, 0.6713, 0.8218], ["O", 0.8331, 0.6526, 0.6673], ["O", 0.7603, 0.7346, 0.7833], ["O", 0.1744, 0.8352, 0.6669], ["O", 0.3429, 0.7125, 0.7804], ["Hf", 0.4758, 0.2737, 0.7592], ["O", 0.9207, 0.1617, 0.9085], ["O", 0.1686, 0.8342, 0.9604], ["O", 0.623, 0.9365, 0.7859], ["Sc", 0.1539, 0.1439, 0.6957], ["O", 0.677, 0.342, 0.9644], ["O", 0.5692, 0.4145, 0.8435], ["O", 0.2119, 0.2949, 0.8011], ["O", 0.2167, 0.7413, 0.9009], ["Sc", 0.0717, 0.2131, 0.765], ["O", 0.7149, 0.2041, 0.916], ["O", 0.3388, 0.1524, 0.8542], ["O", 0.5187, 0.8838, 0.9079], ["O", 0.1786, 0.9923, 0.7228], ["O", 0.5552, 0.4685, 0.7795], ["O", 0.2463, 0.6955, 0.8425], ["O", 0.3548, 0.3144, 0.7243], ["N", 0.673, 0.3329, 0.6693], ["Hf", 0.8243, 0.954, 0.6977], ["O", 0.4474, 0.9852, 0.8414], ["O", 0.8309, 0.166, 0.964], ["O", 0.3587, 0.0321, 0.9126], ["O", 0.9884, 0.4812, 0.669], ["Sc", 0.7392, 0.1565, 0.762], ["Hf", 0.7532, 0.4402, 0.8756], ["Sc", 0.824, 0.9425, 0.7999], ["Sc", 0.5422, 0.2084, 0.9342], ["O", 0.5185, 0.0133, 0.9623], ["Hf", 0.527, 0.1949, 0.8284], ["O", 0.9177, 0.489, 0.9047], ["Sc", 0.6627, 0.1558, 0.6932], ["O", 0.5091, 0.5164, 0.9622], ["O", 0.8633, 0.5862, 0.8394], ["Hf", 0.1501, 0.6277, 0.7541], ["N", 0.831, 0.8062, 0.7258], ["Hf", 0.6569, 0.6687, 0.9284], ["O", 0.4878, 0.0007, 0.6676], ["Hf", 0.0032, 0.3314, 0.7009], ["O", 0.1443, 0.444, 0.9097], ["O", 0.83, 0.1598, 0.6682], ["Hf", 0.6388, 0.6045, 0.8198], ["O", 0.3316, 0.6561, 0.6682], ["Hf", 0.9368, 0.34, 0.932], ["N", 0.1624, 0.4696, 0.7293], ["Hf", 0.1746, 0.0977, 0.8197], ["Sc", 0.3018, 0.6073, 0.8823], ["O", 0.026, 0.0731, 0.8539], ["N", 0.9929, 0.9999, 0.6692], ["O", 0.076, 0.8894, 0.9019], ["O", 0.1158, 0.8769, 0.841], ["Hf", 0.6597, 0.6312, 0.7442], ["Sc", 0.8534, 0.5287, 0.6967], ["Sc", 0.093, 0.2519, 0.8832], ["Sc", 0.4191, 0.3774, 0.8791], ["O", 0.3332, 0.6614, 0.9611], ["O", 0.6201, 0.2309, 0.783], ["Hf", 0.7115, 0.0121, 0.927], ["Sc", 0.3588, 0.8444, 0.9365], ["O", 0.664, 0.0067, 0.7247], ["O", 0.1697, 0.3354, 0.6698], ["O", 0.4897, 0.1558, 0.7192], ["O", 0.8017, 0.6553, 0.8971], ["O", 0.3529, 0.1781, 0.963], ["N", 0.9924, 0.1502, 0.7206], ["Sc", 0.2598, 0.4979, 0.8136], ["O", 0.6669, 0.8408, 0.6674], ["N", 0.0316, 0.0075, 0.7829], ["O", 0.9981, 0.5128, 0.9623], ["N", 0.4621, 0.5703, 0.9035], ["O", 0.0941, 0.7685, 0.7821], ["O", 0.0781, 0.5161, 0.7955], ["Sc", 0.9943, 0.6806, 0.9292], ["O", 0.502, 0.6608, 0.7298], ["Sc", 0.4981, 0.8311, 0.7474], ["O", 0.4814, 0.4891, 0.6679], ["Hf", 0.5048, 0.3354, 0.6897], ["O", 0.9966, 0.6533, 0.7304], ["O", 0.3308, 0.1565, 0.6677], ["Sc", 0.1864, 0.0579, 0.934], ["O", 0.8311, 0.6702, 0.9596], ["O", 0.6552, 0.4605, 0.7231], ["O", 0.8911, 0.1607, 0.7864], ["O", 0.1361, 0.3285, 0.9639], ["Hf", 0.0155, 0.8551, 0.7497], ["Hf", 0.9057, 0.8634, 0.8753], ["O", 0.8232, 0.3074, 0.7229], ["Sc", 0.4576, 0.8174, 0.8179], ["O", 0.6694, 0.8345, 0.9603], ["Hf", 0.3147, 0.9491, 0.698], ["O", 0.5753, 0.3678, 0.9031], ["O", 0.7087, 0.269, 0.8505], ["O", 0.3166, 0.812, 0.728], ["O", 0.3551, 0.1458, 0.7925], ["N", 0.4757, 0.639, 0.8265], ["O", 0.248, 0.2503, 0.9088], ["Hf", 0.2774, 0.9234, 0.8733], ["O", 0.7781, 0.8123, 0.8382], ["Sc", 0.312, 0.4606, 0.94], ["Sc", 0.3402, 0.5297, 0.6988], ["O", 0.7721, 0.8736, 0.9054], ["O", 0.2405, 0.419, 0.8567], ["O", 0.0221, 0.0077, 0.9617]]}, "definitions": "The barrier for holes is the channel's valence edge less the insulator's, and that for electrons is the insulator's conduction edge less the channel's. By our own rule, the glass's valence edge passes over one filled level for every 20 anions, which in oxides usually puts it 0.2 to 0.7 eV under the highest, and with nitrogen can put it further. Its conduction edge passes over up to as many empty levels that are spread over fewer than ten atoms.", "run_times": ["r²SCAN and HSE06 on the channel's crystal (8 atoms): 8 s on 16 vCPUs (Intel Xeon).", "melt, quench and vibrations of the glass with PET-MAD, 6 runs (101 atoms): 1,598 to 2,360 s each on 4 vCPUs (AMD EPYC).", "r²SCAN relaxation of the glass in the DFT code, 6 runs (101 atoms): 128 to 354 s each on 16 vCPUs (AMD EPYC, Intel Xeon).", "levels of the glass in the DFT code, once with HSE06 and twice with dielectric-dependent PBE0, 6 runs (101 atoms): 364 to 923 s each on 16 vCPUs (AMD EPYC, Intel Xeon).", "melt and quench of the insulator on the channel with PET-MAD, 10 runs (275 atoms): 713 to 1,452 s each on 16 vCPUs (AMD EPYC, Intel Xeon).", "r²SCAN relaxation of the stack in the DFT code, 10 runs (371 atoms): 245 to 715 s each on 16 vCPUs (Intel Xeon)."]}